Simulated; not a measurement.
{"formula": "Na2Ta4O11", "space_group": "R-3c", "property": "relaxed structure and ground state", "method": {"name": "HSEsol", "program": "dft", "in_general": "The crystal is relaxed with density functional theory in a plane-wave PAW code, using HSEsol, a hybrid of PBEsol with a quarter of exact exchange at short range, with spin. DFT starts from a learned potential's guess (PET-MAD or PET-OMat) where that lies near the starting structure, and from the starting structure too where the guess goes far. A few collinear magnetic orders are tried wherever a moment survives, and the relaxation keeps the starting symmetry unless such an order lowers it. All this is at 0 K, for perfectly ordered crystals, without zero-point energy, spin–orbit coupling, a Hubbard U or long-range dispersion forces. Here r²SCAN relaxes each crystal first and searches its magnetic orders. HSEsol then relaxes it again on a coarser k-mesh, and its energy is corrected to the usual mesh by the change that r²SCAN shows between the two. In HSE06, where we tested it, that leaves an error of about 2 meV per atom in an insulator, and up to 20 in a metal. Where both functionals give a crystal no moments and a gap of over 0.15 eV, and r²SCAN shows that the coarser mesh displaces its structure, that is corrected in the same way.", "caveats": ["HSEsol keeps HSE06's screening length, which HSE06's authors chose partly by its agreement with 13 solids' measured band gaps, and this crystal may have been among them."]}, "structure": {"cell": {"a": 6.162, "c": 36.5}, "sites": [["Na", "12c", 0, 0, 0.1655], ["Ta", "6b", 0, 0, 0], ["Ta", "18e", 0.3652, 0, 0.25], ["O", "12c", 0, 0, 0.0942], ["O", "18e", 0.7497, 0, 0.25], ["O", "36f", 0.0317, 0.2772, 0.5307]], "relaxed_in": "HSEsol", "starting_structure": "a measured one from the Crystallography Open Database", "before_relaxation": {"space_group": "R-3c", "cell": {"a": 6.198, "c": 36.56}, "sites": [["Na", "12c", 0, 0, 0.1676], ["Ta", "6b", 0, 0, 0], ["Ta", "18e", 0.3661, 0, 0.25], ["O", "12c", 0, 0, 0.0939], ["O", "18e", 0.75, 0, 0.25], ["O", "36f", 0.0327, 0.2723, 0.5309]]}}, "values": {"volume_Å3_per_atom": 11.77, "density_g_per_cm3": 7.85, "formation_energy_eV_per_atom": -2.908, "band_gap_eV": 5.07, "least_direct_gap_eV": 5.21, "magnetic_order": "none"}, "measured": ["Measured at 293 K: a = 6.198 Å and c = 36.560 Å (Revue de Chimie Minerale 22, 817, 1985; COD 1518102). The relaxed volume is 1.3% smaller. In the measured cell, the relaxed fractional coordinates put every atom within 0.08 Å of its measured place."], "notes_on_the_results": {"notes": ["Relaxed Na₂Ta₄O₁₁: space group R-3c, 34 atoms in the primitive cell, 11.77 Å³ per atom, 7.85 g/cm³", "Neighbours: Na has 7 O (3 at 2.43, 1 at 2.60 and 3 at 2.70 Å). Ta1 has 6 O at 1.97 Å [TaO₆ octahedron]. Ta2 has 7 O (6 at 1.95 to 2.00 and 1 at 2.37 Å) [TaO₇ pentagonal bipyramid]. O1 has 3 Ta at 2.00 Å and 1 Na at 2.60 Å. O2 has 3 Ta (2 at 1.99 and 1 at 2.37 Å, the nearest two 156° apart). O3 has 2 Ta at 1.95 and 1.97 Å (135° apart) and 2 Na at 2.43 and 2.70 Å. The shortest Ta–Ta distance is 3.40 Å, Na–Ta 3.56 Å and Na–Na 3.56 Å.", "Formation energy: −2.908 eV per atom, from bcc Na (space group Im-3m), bcc Ta (space group Im-3m) and O₂ molecules.", "Magnetism: no moments.", "r²SCAN had relaxed the crystal to 12.02 Å³ per atom.", "Band gap (HSEsol): 5.07 eV, indirect, from Γ to the zone-boundary point k = (0, 0.5, 1). The least direct gap is 5.21 eV, at the zone-boundary point k = (0, 0.5, 1). On this structure r²SCAN's gap is 4.08 eV, and its least direct gap is 4.22 eV. Here k is in the reciprocal axes of the conventional cell."]}, "run_times": {"this_calculation": ["The learned potential PET-MAD, first guess at the structure, which DFT may not use (34 atoms): 15 s on 4 vCPUs (AMD EPYC).", "r²SCAN single point, 2 runs (34 atoms): 9 s (16 k-points) and 27 s (32 k-points, spin-polarised) on 4 vCPUs.", "r²SCAN single point, 2 runs (34 atoms, 100 k-points): 5 to 9 s each on 16 vCPUs (AMD EPYC).", "r²SCAN relaxation (34 atoms, 32 k-points, 5 steps): 10 s on 16 vCPUs (AMD EPYC).", "HSEsol relaxation (34 atoms, 16 k-points, 6 steps): 3.9 min on 16 vCPUs (AMD EPYC).", "r²SCAN single point with band energies, 3 runs (34 atoms, 32 k-points): from 10 s (bands at 11 k-points) to 24 s (bands at 39 k-points) on 16 vCPUs (Intel Xeon), summing to 51 s.", "HSEsol single point (34 atoms, 16 k-points): 26 s on 16 vCPUs (AMD EPYC).", "Together these used 93 vCPU-minutes."]}}